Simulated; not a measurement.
{"formula": "ZrRhAu2", "space_group": "I-4m2", "property": "electric field gradients and quadrupole couplings", "method": {"name": "r²SCAN", "program": "dft", "known_error": "These runs use's own PAW data, which differ from the ground state's."}, "notes": ["The gradients are for atoms at rest. Vzz is the tensor's principal value of largest size. A coupling is the size of eQVzz/h, for the isotope's tabulated quadrupole moment Q (Stone, IAEA, INDC(NDS)-0833, 2021). A site's number counts its element's sites in the structure's order.", "Spin–orbit coupling is left out, which can move the gradients at and beside Au. In our tests it moved some heavy elements' by next to nothing, and Bi's in Bi₂Se₃ by over half."], "caution": "Some of these results are doubtful; see the notes after them.", "values": {"sites": {"Zr": {"Vzz_1e21_V_per_m2": -2.1, "asymmetry": 0.0, "isotope": "91Zr", "quadrupole_coupling_size_MHz": 8.95, "highest_NQR_line_MHz": 2.68}, "Rh": {"Vzz_1e21_V_per_m2": null}, "Au1": {"Vzz_1e21_V_per_m2": -17.4, "asymmetry": 0.0, "Vzz_axis": "along c", "isotope": "197Au", "quadrupole_coupling_size_MHz": 230, "highest_NQR_line_MHz": 115}, "Au2": {"Vzz_1e21_V_per_m2": 5.78, "asymmetry": 0.0, "Vzz_axis": "along c", "isotope": "197Au", "quadrupole_coupling_size_MHz": 76.4, "highest_NQR_line_MHz": 38.2}}}, "structure": {"cell": {"a": 4.077, "c": 8.197}, "sites": [["Zr", "2a", 0, 0, 0], ["Rh", "2c", 0, 0.5, 0.25], ["Au", "2b", 0, 0, 0.5], ["Au", "2d", 0, 0.5, 0.75]], "relaxed_in": "r²SCAN", "starting_structure": "a calculated one from the Alexandria database"}, "ground_state": {"method": "r²SCAN", "program": "dft", "energy_above_hull_meV_per_atom": 11, "magnetic_order": "none"}, "notes_on_the_results": {"notes": ["In 10²¹ V/m², Vzz comes out as −0.02 (asymmetry 0.00) at Rh. That isn't given as a value, since it changes much with the k-points.", "By Löwdin's projections in the DFT code, Au1's d orbitals hold 9.60 electrons, and dxy + dx²−y² − (dxz + dyz)/2 − dz² is −0.06, with z along the axis of Vzz; Au2's d orbitals hold 9.56 electrons, and dxy + dx²−y² − (dxz + dyz)/2 − dz² is +0.01, with z along the axis of Vzz. These counts move charge from anions to cations, so they compare only between sites with like neighbours, and to about 0.03 electron. A positive imbalance makes Vzz more positive, but uneven p orbitals, which aren't counted, often outweigh it.", "The gradient at Au1 and Au2 is less sure than the known error says. Those of linear gold(I) were 11 to 38% too small, and those of square-planar gold(III) up to 1.9 mm/s off, most of all where the measured one is near zero.", "At Zr, a coarser mesh of k-points may change the gradient by up to a quarter, or by 0.04 × 10²¹ V/m² where it is small.", "The remaining notes are on the crystal's structure and ground state.", "Another structure of this formula, one built by analogy with a form of HfRhAu₂, in space group P4/nmm, lies 10 meV per atom below the crystal."]}, "run_times": {"this_property": ["r²SCAN single point with electric field gradients (4 atoms, 16,000 k-points): 1.9 min on 4 vCPUs (Intel Xeon).", "r²SCAN single point with electric field gradients on a coarser k-mesh as a check (4 atoms, 5,488 k-points): 84 s on 4 vCPUs (Intel Xeon).", "r²SCAN single point (4 atoms, 3,200 k-points): 37 s on 4 vCPUs (Intel Xeon).", "Together these used 15 vCPU-minutes."]}}